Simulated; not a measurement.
{"formula": "FrRb2F3", "space_group": "Immm", "property": "refractive index and optical absorption", "method": {"name": "r²SCAN by independent particles, moved to HSE06's gap, without excitons, local fields, phonons or spin–orbit coupling", "program": "dft", "known_error": "In our tests on 54 crystals with direct gaps over 1.2 eV, it missed the refractive index measured below the gap by 3% on average, while Abbe numbers were about a quarter too high, and absorption near the edge was often only half the measured."}, "notes": ["The onsets rest on HSE06's gap, which is too narrow in such halides, and leave out excitons, which lower a real edge and so take back part of that error. In our tests on five, that gap lay from 1.5 eV under the measured edge of absorption to 0.3 above it.", "The remaining notes are on the crystal's structure and ground state.", "Nearly all the compounds of Fr from which the hull is built are copies of like elements' compounds, so a missing competing phase is likelier than usual.", "The gap of a halide in r²SCAN is typically 25 to 35% too narrow, by our tests.", "With spin–orbit coupling a gap in r²SCAN is usually too narrow, so it needn't be nearer the real one than the gap without."], "caution": "Some of these results are doubtful; see the notes after them.", "values": {"refractive_index_at_long_wavelengths": 1.5, "electronic_permittivity": 2.24, "refractive_index_at_589_nm": 1.51, "refractive_index_at_589_nm_by_polarisation": {"along a": 1.51, "along b": 1.51, "along c": 1.5}, "birefringence_at_long_wavelengths": 0.005, "birefringence_at_589_nm": 0.005, "abbe_number": 79, "onset_of_direct_absorption_at_1_per_μm_eV": 7.18, "onset_above_band_gap_eV": 0.49, "onset_of_direct_absorption_at_10_per_μm_eV": 8.17, "direct_absorption_at_589_nm_per_μm": 0, "efficiency_of_an_ideal_solar_cell_0.5_μm_thick_by_direct_absorption_percent": 0.0}, "structure": {"cell": {"a": 4.109, "b": 5.852, "c": 12.343}, "sites": [["Fr", "2a", 0, 0, 0], ["Rb", "4i", 0, 0, 0.3335], ["F", "2d", 0.5, 0, 0.5], ["F", "4j", 0.5, 0, 0.1823]], "relaxed_in": "r²SCAN", "starting_structure": "a guess, made by putting other elements into another crystal's structure, with its cell estimated from like compounds, by learned potentials and a fit to DFT's volumes"}, "ground_state": {"method": "r²SCAN", "program": "dft", "energy_above_hull_meV_per_atom": 15, "magnetic_order": "none"}, "notes_on_the_results": {"notes": ["Every transition is moved up by 1.11 eV, which makes the least direct gap 6.70 eV, as in HSE06. That is also its band gap, to within 0.02 eV.", "The transition across r²SCAN's least direct gap, at Γ, is weak: its Kane energy 2|p|²/m is 0.48 eV, as a mean over polarisations (0.00 along a, 1.4 along b and 0.00 along c). The first transition at that point whose mean Kane energy is 1 eV or more lies 0.49 eV higher.", "Direct absorption that is under 1 per μm, but can still matter in a thick piece, begins at the least direct gap of 6.70 eV.", "Some polarisation reaches 1 per μm at 6.84 eV, and at 7.21 eV all of them do, a spread of 0.38 eV. By axis, it is first reached at 7.21 eV along a, 6.84 eV along b and 7.18 eV along c.", "Up to 14 eV, the mean ε₂, smoothed by 0.1 eV, has peaks of 2.4 at 12.8 eV and 2.9 at 13.7 eV.", "Spin–orbit coupling, which is left out, narrows the least direct gap by 0.21 eV, and may move the onsets by as much."]}, "run_times": {"this_property": ["HSE06 single point with band energies (6 atoms, 48 k-points, bands at 3 k-points): 15 s on 16 vCPUs (Intel Xeon).", "r²SCAN single point with independent-particle optics, 2 runs (6 atoms, 120 k-points): 10 s (1 k-point for the optics, 18 empty bands) and 2.4 min (30 empty bands, k·p interpolation between the k-points) on 4 vCPUs (Intel Xeon).", "Together these used 14 vCPU-minutes."]}}